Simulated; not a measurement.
{"material": "amorphous In₅₈Sn₃₃Ga₉ oxide", "nominal_atomic_percent": {"Ga": 3.38, "In": 21.76, "O": 62.48, "Sn": 12.38}, "how_its_cells_were_made": "The learned potential PET-MAD-S 1.6 cooled 6 melts of about 100 atoms (starting temperature 3600 to 4300 K) at 79 to 94 K/ps, with its pressure corrected to DFT's, to 45% of their starting temperature, and then to 300 K in a few ps. VASP, in r²SCAN+rVV10 without spin, then relaxed each glass's atoms and volume at 0 K. Springs kept the hot anions from pairing. So fast a quench leaves more disorder than a real glass has, and the composition may really crystallise or unmix.", "cell": "Number 5 of 6. One cell's values scatter about the glass's.", "atoms_in_the_cell": {"Ga": 3, "In": 23, "O": 65, "Sn": 13}, "structure": {"method": "A learned potential's quench, last relaxed in r²SCAN+rVV10 by our DFT code.", "cubic_cell_side_angstrom": 11.063, "positions_angstrom": {"Ga": [[5.54, 6.82, 3.69], [7.09, 5.17, 8.68], [1.43, 2.78, 10.34]], "In": [[0.98, 5.58, 0.97], [2.12, 8.3, 2.96], [9.35, 3.96, 0.46], [5.95, 4.15, 5.45], [9.98, 7.51, 8.84], [1.3, 5.39, 8.15], [10.15, 8.27, 1.32], [6.94, 9.17, 8.97], [2.89, 5.64, 4.69], [6.17, 4.3, 2.08], [7.04, 10.87, 1.04], [8.82, 5.66, 3.07], [8.31, 9.39, 3.75], [2.35, 9.76, 6.74], [5.07, 0.8, 7.26], [10.79, 2.03, 7.03], [0.21, 10.76, 4.11], [5.38, 1.15, 3.58], [2.69, 0.58, 1.39], [3.4, 3.54, 1.92], [0.22, 3.23, 3.81], [8.6, 1.9, 3.97], [2.0, 8.11, 10.27]], "O": [[9.22, 0.13, 4.99], [5.66, 2.08, 8.85], [1.14, 7.84, 1.13], [0.93, 1.47, 0.63], [7.79, 5.17, 1.08], [7.16, 0.14, 10.07], [10.78, 10.18, 10.69], [3.91, 8.48, 6.48], [3.28, 1.62, 3.4], [4.75, 10.97, 1.23], [10.82, 4.05, 7.66], [4.56, 2.61, 6.11], [6.2, 7.8, 7.47], [9.6, 6.0, 4.94], [7.92, 3.8, 9.72], [1.71, 10.31, 2.64], [5.05, 6.03, 5.58], [0.77, 1.73, 8.95], [6.86, 5.41, 3.79], [2.53, 10.51, 10.51], [9.12, 8.72, 5.74], [6.41, 9.02, 0.05], [0.18, 4.07, 10.74], [3.75, 8.24, 0.41], [0.88, 1.42, 5.18], [5.21, 4.43, 11.05], [2.69, 5.98, 6.79], [2.99, 5.45, 0.81], [8.95, 1.85, 0.13], [4.94, 10.91, 5.28], [7.16, 0.12, 3.08], [2.91, 0.68, 6.99], [9.33, 3.59, 2.7], [9.79, 3.13, 5.4], [10.96, 6.79, 7.04], [1.4, 3.95, 2.33], [1.15, 6.71, 4.03], [8.95, 9.29, 8.51], [6.39, 6.62, 9.97], [7.48, 4.26, 6.89], [3.77, 7.36, 3.66], [0.63, 6.61, 9.75], [1.87, 3.81, 5.16], [10.41, 8.82, 3.43], [1.16, 9.2, 5.21], [4.36, 4.53, 3.48], [4.93, 10.1, 8.75], [9.02, 10.18, 1.56], [2.5, 3.84, 9.04], [5.45, 2.42, 1.85], [8.82, 1.33, 7.8], [8.65, 6.06, 8.2], [8.2, 7.71, 2.36], [10.19, 6.04, 1.56], [6.44, 8.41, 4.29], [5.66, 6.6, 1.67], [1.44, 9.1, 8.5], [10.43, 1.22, 2.88], [11.0, 10.93, 7.31], [3.2, 2.43, 0.02], [3.56, 6.89, 9.27], [5.24, 4.88, 8.26], [9.0, 7.74, 10.71], [6.74, 2.53, 4.4], [6.93, 10.46, 6.99]], "Sn": [[5.72, 9.14, 5.95], [10.82, 7.64, 5.2], [0.83, 10.86, 9.23], [4.53, 6.37, 11.01], [9.35, 4.94, 6.62], [4.45, 6.67, 7.44], [4.37, 3.46, 9.56], [7.36, 7.15, 0.6], [10.27, 0.58, 0.95], [7.76, 1.88, 9.39], [4.49, 9.9, 10.66], [9.03, 10.44, 6.88], [2.8, 2.05, 5.37]]}}, "density": {"method": "The volume that VASP's r²SCAN+rVV10 gave after the learned potential's quench.", "known_error": "It was 4% from the measured density (root mean square) in 45 oxide glasses and dense films.", "g_per_cm3": 6.66}, "thermal_conductivity": {"method": "Calculated by the harmonic theory of Allen and Feldman, in r²SCAN+rVV10 without spin, by our plane-wave PAW DFT code. That relaxed the cell's atoms again at its volume, to 0.003 eV/Å, and found its force constants by perturbation theory, at 500 eV and Γ. They were interpolated to 4×4×4 wavevectors, with the long-ranged forces of the Born charges. A mode's diffusivity sums its couplings to the others by the heat flux, and we gave that sum's delta function a Gaussian's standard deviation of 0.96 meV, which is four spacings of the lower half of the modes. The modes have Bose–Einstein statistics, and the structure is frozen at every temperature. Anharmonicity, the long free paths of sound waves, any electrons' heat and a film's interfaces are left out.", "known_error": "It usually reads low, and it failed its check on films. For about 55 bulk oxide glasses at room temperature, it gave a median 0.8 of the measured value, and 0.65 to 1.1 for eight in ten. About a quarter of those were measured as diffusivities, which we multiplied by our own heat capacities. For 19 oxide and nitride films the median was 0.8 too, but that range was 0.5 to 1.6, and it predicted the changes between one laboratory's films no better than assuming none. In–Zn and In–Ga–Zn oxides read 0.45 to 0.75, and no oxide of Hf or Zr could be checked. Other temperatures are nearly unchecked, and the cold values can be much lower still, as Si₃N₄'s was at 100 K.", "at_300_k_w_per_m_k": 0.824, "along_x_y_and_z_at_300_k_w_per_m_k": [0.884, 0.823, 0.765], "by_temperature_w_per_m_k": {"100 K": 0.461, "150 K": 0.606, "200 K": 0.707, "250 K": 0.776, "300 K": 0.824, "400 K": 0.883, "500 K": 0.914, "600 K": 0.933}}, "dielectric_response": {"method": "Perturbation theory in r²SCAN+rVV10 by our DFT code, on a shifted 2×2×2 mesh, with the ions' part from the harmonic modes at Γ. One soft mode can dominate that part in a cell.", "known_error": "These weren't themselves checked against measurements. In 356 oxide cells both constants were a median 2% above those of a method in VASP, whose static constant erred by about 25% against measured oxides. That one was 1.6 to 1.8 times too high for five of nine films with much La or Zr, and only 0.4 to 0.6 of the four highest measured constants, those of Nb₂O₅, SrTa₂O₆, LaLuO₃ and a bismuth borate.", "electronic_dielectric_constant": 4.4, "static_dielectric_constant": 16.3, "mean_born_charges_e": {"Ga": 3.25, "In": 3.34, "O": -2.12, "Sn": 3.95}}, "run_times": ["r²SCAN+rVV10 relaxation, perturbation theory with a field and Allen–Feldman sums in our DFT code (104 atoms): 913 s on 16 vCPUs (AMD EPYC)."]}